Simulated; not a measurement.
{"formula": "PuRh2Au", "space_group": "P4/mmm", "property": "Mössbauer parameters", "of": {"nucleus": "197Au"}, "method": {"name": "r²SCAN", "program": "dft", "known_error": "Those of linear gold(I) were 11 to 38% too small, and those of square-planar gold(III) up to 1.9 mm/s off, most of all where the measured one is near zero. These runs use the DFT code's usual PAW data, as the ground state did."}, "notes": ["The hyperfine field rests on the calculated magnetic order, leaves out its orbital and dipolar parts, which can be as large, and isn't given as a value. It has hardly been tested at this nucleus, and may be several times off.", "Spin–orbit coupling is left out, which can move the gradients at and beside Pu and Au. In our tests it moved some heavy elements' by next to nothing, and Bi's in Bi₂Se₃ by over half.", "The gradients are those of the magnetic state, whose order, uneven filling of the orbitals or slight distortion can give a site a gradient or an asymmetry that the structure's symmetry forbids.", "The line was fitted to shifts from −1.47 to +2.45 mm/s, so one outside that range may be further off.", "The remaining notes are on the crystal's structure and ground state.", "A partly filled 5f shell has several states in r²SCAN, and a calculation can end in one that is up to 0.1 eV per atom above the lowest, with another gap and another ranking of the magnetic orders. In our tests, r²SCAN's volumes for metals with moments on plutonium ran from 6% too small to 10% too large.", "The ground state's moments on plutonium are the spins alone, without the orbital moments that spin–orbit coupling brings. The real moments on plutonium, and their order, may be quite different, and in many such metals they vanish.", "DFT can miss strong correlation in the 5f bands of plutonium, so the real states at the Fermi level may be quite different.", "r²SCAN can give a metal moments that are too large, or that the real one lacks, and can choose the wrong order."], "values": {"sites": {"Au": {"isomer_shift_mm_per_s": null, "quadrupole_splitting_mm_per_s": -1.8, "Vzz_1e21_V_per_m2": -17.0, "asymmetry": 0, "Vzz_axis": "along c", "contact_hyperfine_field_T": null}}}, "structure": {"cell": {"a": 4.232, "c": 3.867}, "sites": [["Pu", "1a", 0, 0, 0], ["Rh", "2e", 0, 0.5, 0.5], ["Au", "1c", 0.5, 0.5, 0]], "relaxed_in": "r²SCAN", "starting_structure": "a calculated one from the Alexandria database"}, "ground_state": {"method": "r²SCAN", "program": "dft", "energy_above_hull_meV_per_atom": 0, "magnetic_order": "ferromagnetic"}, "notes_on_the_results": {"notes": ["The parameters are for atoms at rest. Velocities are for the γ ray of 77.3 keV. The splitting has the sign of eQVzz, for the ground level's tabulated quadrupole moment Q of +547 mb (Stone, IAEA, INDC(NDS)-0833, 2021).", "At Au the isomer shift comes out as +3.61 mm/s.", "At Au the calculation gives a contact hyperfine field of −20.3 T, counted as positive along the crystal's net spin moment.", "By Löwdin's projections in the DFT code, Au's d orbitals hold 9.52 electrons, and dxy + dx²−y² − (dxz + dyz)/2 − dz² is −0.05, with z along the axis of Vzz. These counts move charge from anions to cations, so they compare only between sites with like neighbours, and to about 0.03 electron. A positive imbalance makes Vzz more positive, but uneven p orbitals, which aren't counted, often outweigh it.", "The isomer shift is against a source in Pt, from the density at the nucleus by a straight line that is fitted to the measured shifts of 12 sites. It misses those by nearly a fifth of their range, so the shift isn't given as a value."]}, "run_times": {"this_property": ["r²SCAN single point with electric field gradients, 3 runs (4 atoms, 14,196 k-points, spin-polarised): 58 s to 2.3 min each on 16 vCPUs (Intel Xeon), summing to 4.7 min.", "r²SCAN search for the lowest filling of the orbitals with electric field gradients (4 atoms, 14,196 k-points, spin-polarised): 2.4 min on 16 vCPUs (Intel Xeon).", "r²SCAN single point with electric field gradients on a coarser k-mesh as a check, 3 runs (4 atoms, 5,488 k-points, spin-polarised): 99 s to 3.0 min each on 4 vCPUs (Intel Xeon), summing to 6.5 min.", "r²SCAN search for the lowest filling of the orbitals with electric field gradients on a coarser k-mesh as a check (4 atoms, 5,488 k-points, spin-polarised): 3.4 min on 4 vCPUs (Intel Xeon).", "r²SCAN single point (4 atoms, 2,904 k-points, spin-polarised): 3.2 min on 4 vCPUs (Intel Xeon).", "Together these used 2.8 vCPU-hours."]}}